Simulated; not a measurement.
{"material": "amorphous Ta₅₄Nb₄₆ oxide", "family": "optical oxide films and glasses", "design": {"base": "Ta", "second": "Nb", "second_percent": 46, "third": null, "third_percent": 0, "fourth": null, "fourth_percent": 0}, "nominal_atomic_percent": {"Nb": 13.14, "O": 71.43, "Ta": 15.43}, "method": "One cell of this glass, which learned potentials quenched from the melt and DFT then relaxed. One cell's values scatter about the glass's. Springs kept the hot anions from pairing. So fast a quench leaves more disorder than a real glass has, and the composition may really crystallise or unmix. VASP then calculated the cells in r²SCAN+rVV10 at one k-point, without spin. A cell counts as relaxed if no force is over 0.15 eV/Å. A learned potential proposes how the ions follow a strain or a field, and directions in which it slides are pinned. That can leave one cell's modulus a fifth too high. The moduli are Voigt's averages, an upper bound. Neighbours are counted within 1.32 times the cation's usual distance to its three nearest anions, and their means are over the cations. The mean bond length averages each kind of bond's median. The formation energy is from the elements' crystals and molecules, whose runs had their own cutoff and k-meshes, with no correction. The electrons' responses are plain r²SCAN's. The spectrum is of independent electrons on a finer mesh, with the empty bands raised by HSE06's shift. Tauc's line is fitted where α is 30,000 to 200,000 per cm, and no gap is given where it ends well below the cells' lowest transitions. The index is at 633 nm, from ε∞ in a finite field, with that spectrum's dispersion.", "check_against_measurements": {"summary": "Against measurements on dense films and bulk glasses of oxides and oxynitrides, this method's mean error, and its root-mean-square error in a change, were: density 1% low and 5% (45 cases); Young's modulus 18% low and 21% (29 cases); index 1% high and 3% (34 cases); dielectric constant κ 3% low and 37% (76 cases); Tauc gap 13% low and 23% (31 cases, and 1 with no value). Over amorphous materials of all sorts, they were 1% high and 2% for 50 bond lengths, and 1% high and 13% for 53 coordination numbers. No formation energy or thermal conductivity was compared.", "properties": {"density": {"bar": "met", "least_change_taken_as_resolved": "12%"}, "Young's modulus": {"bar": "missed, with an error in a change of 21% (23% among films), against a bar of 11% and 64% for predicting no change", "least_change_taken_as_resolved": "26%"}, "refractive index": {"bar": "missed, with an error in a change of 4.1% among films, against a bar of 3.5% and 19% for predicting no change", "least_change_taken_as_resolved": "7%"}, "dielectric constant κ": {"bar": "missed, with an error in a change of 37% (45% among films), against a bar of 15% and 90% for predicting no change", "least_change_taken_as_resolved": "57%"}, "Tauc gap": {"bar": "missed, with an error in a change of 23%, against a bar of 9% and 39% for predicting no change", "least_change_taken_as_resolved": "26%"}, "mean bond length": {"bar": "missed, with an error in a change of 2.7% among films, against a bar of 2% and 22% for predicting no change", "least_change_taken_as_resolved": "4%"}, "mean coordination number": {"bar": "missed, with an error in a change of 13% (15% among films), against a bar of 10% and 69% for predicting no change", "least_change_taken_as_resolved": "17%"}}}, "atoms_in_the_cell": {"Nb": 13, "O": 70, "Ta": 15}, "density_g_per_cm3": 5.612, "youngs_modulus_gpa": 60.714, "mean_coordination": 5.393, "mean_bond_length_angstrom": 1.94, "formation_energy_ev_per_atom": -2.922, "static_dielectric_constant": 18.001, "refractive_index": 2.067, "tauc_gap_ev": 4.357, "bulk_modulus_gpa": 43.699, "shear_modulus_gpa": 23.933, "electronic_dielectric_constant": 4.072, "hse06_gap_between_levels_at_gamma_ev": 4.308, "failures": [], "structure_from_the_learned_potential": {"cubic_cell_side_angstrom": 11.405, "positions_angstrom": {"Nb": [[10.539, 3.163, 5.44], [9.683, 0.544, 10.082], [3.165, 4.846, 5.766], [4.194, 11.183, 0.469], [7.887, 2.384, 3.861], [4.097, 8.141, 10.381], [1.596, 1.407, 7.148], [2.725, 11.008, 3.264], [7.255, 9.346, 9.387], [10.713, 2.903, 1.362], [4.813, 1.509, 5.73], [8.951, 8.06, 5.219], [6.292, 8.353, 1.615]], "O": [[7.728, 6.509, 5.181], [4.904, 5.661, 4.787], [1.146, 2.383, 8.632], [3.231, 0.742, 1.709], [4.105, 0.775, 4.222], [7.306, 9.022, 7.368], [1.029, 2.486, 5.795], [4.946, 7.469, 0.455], [10.258, 9.172, 1.025], [4.793, 8.521, 5.711], [8.943, 10.319, 9.501], [10.091, 1.571, 8.615], [8.096, 7.478, 9.228], [9.518, 2.596, 2.921], [9.553, 9.87, 5.75], [1.717, 4.83, 6.931], [9.231, 0.361, 0.97], [6.452, 4.614, 6.786], [7.011, 5.6, 0.296], [9.718, 7.89, 3.625], [8.02, 1.424, 10.313], [11.344, 6.593, 1.981], [6.159, 2.71, 4.892], [10.697, 2.554, 10.861], [5.434, 7.575, 3.104], [5.327, 8.435, 9.092], [9.458, 6.572, 11.373], [2.824, 6.845, 10.021], [1.403, 7.198, 7.901], [0.724, 9.228, 5.581], [2.651, 6.666, 2.908], [8.575, 3.676, 5.196], [5.763, 2.473, 8.432], [7.338, 9.87, 2.198], [2.691, 6.89, 5.558], [10.241, 7.36, 6.44], [3.418, 0.887, 6.932], [0.225, 1.347, 1.76], [0.446, 0.004, 6.942], [6.122, 3.024, 11.215], [6.153, 0.315, 0.496], [11.257, 11.232, 10.943], [7.862, 7.363, 1.931], [4.036, 5.734, 7.491], [3.547, 4.217, 9.332], [4.118, 3.322, 6.405], [7.07, 4.381, 3.087], [6.961, 2.123, 2.115], [2.443, 4.41, 4.122], [6.95, 9.009, 11.175], [8.896, 3.75, 0.805], [3.333, 9.81, 10.805], [3.186, 9.301, 3.855], [1.428, 0.143, 4.369], [10.128, 1.291, 5.281], [6.371, 11.036, 9.225], [0.461, 6.491, 4.566], [9.259, 4.55, 9.394], [10.553, 3.841, 7.178], [1.507, 10.256, 1.899], [0.69, 4.801, 9.498], [6.393, 5.274, 9.327], [11.229, 4.185, 4.115], [10.586, 10.728, 3.305], [4.811, 9.876, 1.684], [7.812, 0.518, 3.748], [7.326, 9.136, 4.669], [0.613, 4.143, 1.659], [5.976, 0.099, 6.196], [4.289, 0.997, 10.393]], "Ta": [[5.196, 4.356, 8.297], [10.965, 10.908, 5.168], [6.106, 1.444, 9.984], [10.827, 3.422, 9.062], [7.122, 3.936, 1.131], [6.226, 9.611, 6.022], [7.577, 0.235, 1.803], [3.846, 7.545, 4.141], [11.206, 10.853, 1.441], [1.071, 5.503, 3.12], [6.695, 4.983, 5.013], [9.762, 7.5, 1.572], [2.254, 5.538, 8.718], [0.752, 7.497, 6.167], [8.138, 5.889, 10.111]]}}, "structure_relaxed_by_dft": {"cubic_cell_side_angstrom": 11.427, "positions_angstrom": {"Nb": [[10.536, 3.194, 5.443], [9.724, 0.557, 10.107], [3.173, 4.859, 5.768], [4.225, 11.21, 0.487], [7.895, 2.372, 3.884], [4.124, 8.141, 10.382], [1.588, 1.438, 7.129], [2.736, 11.032, 3.293], [7.3, 9.343, 9.401], [10.715, 2.908, 1.369], [4.839, 1.495, 5.767], [8.945, 8.1, 5.245], [6.312, 8.382, 1.632]], "O": [[7.723, 6.539, 5.189], [4.905, 5.677, 4.793], [1.144, 2.412, 8.61], [3.271, 0.742, 1.741], [4.129, 0.749, 4.26], [7.357, 8.991, 7.362], [0.998, 2.506, 5.769], [4.986, 7.507, 0.446], [10.296, 9.192, 1.041], [4.804, 8.541, 5.723], [8.972, 10.354, 9.538], [10.119, 1.585, 8.63], [8.123, 7.468, 9.26], [9.527, 2.645, 2.945], [9.544, 9.913, 5.753], [1.714, 4.811, 6.931], [9.278, 0.396, 0.945], [6.453, 4.614, 6.794], [6.997, 5.6, 0.301], [9.709, 7.927, 3.64], [8.042, 1.413, 10.308], [11.341, 6.594, 2.006], [6.182, 2.695, 4.911], [10.72, 2.564, 10.883], [5.434, 7.618, 3.111], [5.369, 8.455, 9.101], [9.461, 6.568, 11.424], [2.875, 6.826, 10.006], [1.402, 7.184, 7.908], [0.684, 9.276, 5.616], [2.659, 6.68, 2.94], [8.56, 3.706, 5.2], [5.777, 2.446, 8.425], [7.433, 9.878, 2.157], [2.699, 6.899, 5.593], [10.252, 7.393, 6.448], [3.413, 0.894, 6.919], [0.21, 1.362, 1.774], [0.394, 0.066, 6.938], [6.138, 2.995, 11.224], [6.19, 0.302, 0.474], [11.306, 11.261, 10.969], [7.865, 7.359, 1.94], [4.045, 5.728, 7.499], [3.548, 4.18, 9.327], [4.121, 3.318, 6.399], [7.073, 4.369, 3.109], [6.987, 2.113, 2.126], [2.435, 4.408, 4.131], [6.975, 9.022, 11.179], [8.873, 3.739, 0.8], [3.385, 9.799, 10.878], [3.183, 9.317, 3.871], [1.422, 0.136, 4.392], [10.085, 1.322, 5.266], [6.41, 11.044, 9.221], [0.475, 6.556, 4.567], [9.274, 4.54, 9.422], [10.567, 3.849, 7.184], [1.517, 10.292, 1.914], [0.69, 4.806, 9.508], [6.407, 5.257, 9.343], [11.222, 4.263, 4.141], [10.598, 10.781, 3.308], [4.881, 9.922, 1.716], [7.829, 0.502, 3.729], [7.31, 9.175, 4.665], [0.589, 4.146, 1.685], [6.025, 0.111, 6.235], [4.308, 0.964, 10.411]], "Ta": [[5.206, 4.337, 8.309], [10.961, 10.96, 5.173], [6.134, 1.419, 9.991], [10.838, 3.431, 9.08], [7.097, 3.931, 1.141], [6.243, 9.632, 6.057], [7.619, 0.234, 1.781], [3.861, 7.561, 4.179], [11.235, 10.88, 1.444], [1.068, 5.522, 3.137], [6.714, 4.994, 5.023], [9.772, 7.525, 1.598], [2.266, 5.526, 8.713], [0.743, 7.533, 6.181], [8.153, 5.881, 10.161]]}}, "run_times": ["melt and quench on the learned potential PET-MAD-S 1.6, 5 runs (98 atoms): 6,275 to 10,199 s each on 4 vCPUs (AMD EPYC).", "r²SCAN+rVV10 relaxation in VASP, 6 runs (98 atoms): 433 to 1,455 s each on 16 vCPUs (AMD EPYC, Intel Xeon).", "r²SCAN response to a field in VASP, 4 runs (98 atoms): 1,919 to 2,686 s each on 16 vCPUs (AMD EPYC, Intel Xeon).", "r²SCAN+rVV10 force constants in VASP, 4 runs (98 atoms): 536 to 1,220 s each on 16 vCPUs (AMD EPYC, Intel Xeon).", "r²SCAN+rVV10 elastic constants in VASP, 6 runs (98 atoms): 798 to 1,574 s each on 16 vCPUs (AMD EPYC, Intel Xeon).", "HSE06 levels in VASP, 4 runs (98 atoms): 212 to 529 s each on 16 vCPUs (AMD EPYC, Intel Xeon).", "r²SCAN optical spectrum in VASP, 4 runs (98 atoms): 709 to 977 s each on 16 vCPUs (AMD EPYC).", "r²SCAN response to a field in VASP (again, by damped steps, as the Born charges had missed their sum rule) (98 atoms): 2,412 s on 16 vCPUs (Intel Xeon).", "melt and quench on the learned potential PET-MAD-S 1.6 (with VASP's single points, to correct its pressure) (98 atoms): 3,563 s on 4 vCPUs (Intel Xeon)."]}